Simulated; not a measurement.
{"formula": "C15H13Cl2NOS", "space_group": "P-1", "property": "relaxed structure and formation energy", "method": {"name": "r²SCAN+rVV10", "program": "dft", "known_error": "On molecular and organic crystals with hydrogen in our tests, none with a Hubbard U, it put 14 formation energies 0.1 eV per atom below their measured enthalpies, and made volumes 5% too small, on average. Its competing phases and elements may have used any of our builds. Put on one zero, their energies agreed within 0.13 meV per atom in nine of ten, but about one magnetic run in fifty ended in another state."}, "notes": ["The hull is built from a list of measured and predicted phases of these elements, in the same method. Most of those were relaxed by a learned potential and then loosely by DFT, which in a few left the potential's cell as it was.", "The formation energy leaves out zero-point energy, which matters with so much hydrogen.", "The cohesive energy is relative to free atoms, and not to free molecules.", "An organic compound can lie far above the hull and still keep, since its bonds change only over high barriers.", "The groups are judged by their atoms' distances, and leave out bonds to metals.", "A label such as C1 counts that element's sites, in the structure's order.", "The formation energy is relative to graphite, H₂ molecules, O₂ molecules, N₂ molecules, orthorhombic S₈ and Cl₂ molecules.", "Our list of phases has no other structure of this formula, so none was compared."], "caution": "Some of these results are doubtful; see the notes after them.", "values": {"formation_energy_eV_per_atom": -0.06, "energy_above_hull_meV_per_atom": 274, "cohesive_energy_eV_per_atom": 4.89, "band_gap_eV": 1.78, "gap_is_direct": false, "least_direct_gap_eV": 1.83, "density_g_per_cm3": 1.57, "volume_Å3_per_atom": 10.44, "magnetic_order": "none", "covalent_groups_of_non_metals_per_formula_unit": {"C15H13Cl2NOS": 1}, "dimensions_of_bonding": 0, "is_polar": false, "nearest_neighbours_Å": {"C–H": 1.08, "C–O": 1.24, "C–C": 1.36, "C–N": 1.36, "C–Cl": 1.71, "C–S": 1.72}, "neighbours": {"C1, C5, C6, C7, C10, C13 and C15": "1 H at 1.08 to 1.09 Å and 2 C at 1.36 to 1.45 Å (C–C–C 113 to 127°)", "C2": "1 O at 1.24 Å and 2 C at 1.45 and 1.49 Å", "C3 and C11": "1 C at 1.36 to 1.38 Å, 1 Cl at 1.71 Å and 1 S at 1.72 Å", "C4 and C9": "3 C at 1.38 to 1.49 Å", "C8 and C12": "3 H at 1.09 to 1.10 Å and 1 N at 1.45 Å", "C14": "1 N at 1.36 Å and 2 C at 1.41 and 1.42 Å", "H1, H2, H3, H4, H5, H6, H7, H8, H9, H10, H11, H12 and H13": "1 C at 1.08 to 1.10 Å", "O": "1 C at 1.24 Å", "N": "3 C (1 at 1.36 and 2 at 1.45 Å)", "S": "2 C at 1.72 Å (91° apart)", "Cl1 and Cl2": "1 C at 1.71 Å"}, "lowest_mixture_of_other_formulas": [{"formula": "C", "share_of_atoms": 0.409}, {"formula": "CH4", "space_group": "I-43m", "share_of_atoms": 0.227, "formation_energy_eV_per_atom": -0.258, "structure_is_from": "the Materials Project"}, {"formula": "NH4Cl", "space_group": "P-43m", "share_of_atoms": 0.182, "formation_energy_eV_per_atom": -0.706, "structure_is_from": "the Materials Project"}, {"formula": "(H3O)Cl", "space_group": "R3m", "share_of_atoms": 0.151, "formation_energy_eV_per_atom": -0.969, "structure_is_from": "the Materials Project"}, {"formula": "S", "share_of_atoms": 0.03}], "energy_above_that_mixture_meV_per_atom": 274}, "structure": {"cell": {"a": 7.19, "b": 7.838, "c": 13.039, "alpha": 90.97, "beta": 78.8, "gamma": 73.45}, "sites": [["C", "2i", 0.0194, 0.277, 0.4426], ["C", "2i", 0.0675, 0.1313, 0.6093], ["C", "2i", 0.099, 0.365, 0.3655], ["C", "2i", 0.142, 0.2204, 0.517], ["C", "2i", 0.1365, 0.9741, 0.7648], ["C", "2i", 0.159, 0.8287, 0.929], ["C", "2i", 0.2011, 0.0477, 0.6765], ["C", "2i", 0.2318, 0.3474, 0.9398], ["C", "2i", 0.2495, 0.8992, 0.8411], ["C", "2i", 0.2561, 0.7605, 0.0073], ["C", "2i", 0.3142, 0.27, 0.4909], ["C", "2i", 0.4547, 0.6325, 0.1715], ["C", "2i", 0.447, 0.8997, 0.8368], ["C", "2i", 0.4561, 0.7559, 1.0006], ["C", "2i", 0.4526, 0.1695, 0.0867], ["H", "2i", -0.0181, 0.9748, 0.7808], ["H", "2i", 0.0057, 0.8311, 0.9355], ["H", "2i", 0.1217, 0.7492, 0.5518], ["H", "2i", 0.1614, 0.3834, 1.0223], ["H", "2i", 0.1792, 0.7085, 0.0735], ["H", "2i", 0.173, 0.4606, 0.8963], ["H", "2i", 0.193, 0.2314, 0.9127], ["H", "2i", 0.3034, 0.1615, 0.092], ["H", "2i", 0.354, 0.0476, 0.6554], ["H", "2i", 0.3251, 0.7409, 0.2101], ["H", "2i", 0.4076, 0.5144, 0.1574], ["H", "2i", 0.4436, 0.3996, 0.775], ["H", "2i", 0.478, 0.0413, 0.227], ["O", "2i", 0.1087, 0.8664, 0.374], ["N", "2i", 0.4437, 0.316, 0.925], ["S", "2i", 0.3257, 0.3842, 0.3797], ["Cl", "2i", 0.0036, 0.5448, 0.7366], ["Cl", "2i", 0.489, 0.759, 0.4488]], "relaxed_in": "r²SCAN+rVV10", "before_relaxation": {"source": "a measured one from the Crystallography Open Database", "space_group": "P-1", "cell": {"a": 7.264, "b": 8.114, "c": 13.478, "alpha": 89.01, "beta": 79.71, "gamma": 73.07}, "sites": [["C", "2i", 0.0223, 0.2766, 0.4456], ["C", "2i", 0.0745, 0.1333, 0.6099], ["C", "2i", 0.0986, 0.3602, 0.3709], ["C", "2i", 0.1445, 0.222, 0.5197], ["C", "2i", 0.1452, 0.9768, 0.7615], ["C", "2i", 0.1636, 0.8338, 0.9232], ["C", "2i", 0.2073, 0.0501, 0.6777], ["C", "2i", 0.2469, 0.3283, 0.9313], ["C", "2i", 0.2548, 0.899, 0.8384], ["C", "2i", 0.256, 0.7668, 0.0014], ["C", "2i", 0.3113, 0.2706, 0.4939], ["C", "2i", 0.4481, 0.6358, 0.1664], ["C", "2i", 0.451, 0.8914, 0.8364], ["C", "2i", 0.4522, 0.758, 0.999], ["C", "2i", 0.4534, 0.1765, 0.0866], ["H", "2i", 0.0155, 0.9758, 0.7717], ["H", "2i", 0.0338, 0.8359, 0.9269], ["H", "2i", 0.098, 0.7443, 0.5507], ["H", "2i", 0.1756, 0.3906, 0.9929], ["H", "2i", 0.1875, 0.7265, 0.0568], ["H", "2i", 0.2015, 0.3906, 0.8749], ["H", "2i", 0.2267, 0.2165, 0.9308], ["H", "2i", 0.3233, 0.1795, 0.0908], ["H", "2i", 0.3379, 0.0481, 0.6622], ["H", "2i", 0.3377, 0.7293, 0.1963], ["H", "2i", 0.4038, 0.5406, 0.1503], ["H", "2i", 0.4636, 0.3996, 0.7868], ["H", "2i", 0.482, 0.0665, 0.2188], ["O", "2i", 0.097, 0.8669, 0.3749], ["N", "2i", 0.4527, 0.3088, 0.9242], ["S", "2i", 0.3221, 0.3802, 0.3839], ["Cl", "2i", 0.0024, 0.5551, 0.7315], ["Cl", "2i", 0.4926, 0.757, 0.4463]]}}, "measured": ["Measured at 295 K: a = 7.264 Å, b = 8.114 Å, c = 13.478 Å, α = 89.01°, β = 79.71° and γ = 73.07° (Dutkiewicz et al., Acta Crystallographica E, 2010; COD 2225904). The relaxed volume is 7.8% smaller. In the measured cell, the relaxed fractional coordinates put every atom but H within 0.19 Å of its measured place, and every H within 0.61 Å. A measured place of H is often rough, above all where it was found with X-rays, which hardly see H and put it too near the atom that it is bonded to."], "notes_on_the_results": {"notes": ["DFT reaches this structure both by itself and after a learned potential has taken the relaxation's first steps. No distortion of lower symmetry was looked for, except any that an order of spins or orbitals brings, so the crystal may be unstable against one.", "Its volume ends 8% smaller than in the measured structure from which it began. The calculation leaves out thermal and zero-point expansion.", "The strongest bonds, judged by their lengths, form separate C₁₅H₁₃ONSCl₂ groups, and the shortest contact between those is H–H at 2.30 Å. Between atoms other than H it is O–Cl at 2.98 Å.", "No moments survive from a start with parallel spins.", "The band gap is indirect, from a point near k = (−0.06, 0.27, 0.14) to the zone-boundary point k = (0.5, 0, 0.5). The least direct gap lies at a point near k = (0.35, −0.03, 0.29). Here k is in the reciprocal axes of the conventional cell.", "In our tests on crystals of molecules, so narrow a gap in r²SCAN+rVV10 was typically 25 to 40% narrower than HSE06's, which may itself be too narrow."]}, "run_times": {"relaxation_and_ground_state": ["The learned potential PET-MAD, first guess at the structure, which DFT may not use (66 atoms): 45 s on 4 vCPUs (Intel Xeon).", "r²SCAN+rVV10 single point, 2 runs (66 atoms, 18 k-points, spin-polarised): 16 to 23 s each on 16 vCPUs (AMD EPYC).", "r²SCAN+rVV10 relaxation, 4 runs (66 atoms): from 14 s (18 k-points, 2 steps) to 53 s (18 k-points, 16 steps) on 16 vCPUs (AMD EPYC), summing to 2.1 min.", "r²SCAN+rVV10 single point with band energies, 3 runs (66 atoms, 18 k-points): from 20 s (bands at 45 k-points) to 28 s (bands at 83 k-points) on 16 vCPUs (AMD EPYC), summing to 71 s.", "Together these used 66 vCPU-minutes."]}}